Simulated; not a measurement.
{"property": "capture of carriers at a defect's level", "host": "α-quartz SiO₂", "formula": "SiO2", "space_group": "P3_221", "defect": "B on a site of Si next to Mg on a site of Si", "symbol": "B_Si–Mg_Si", "level": "(+2/+1)", "method": "Every value is calculated by DFT, and not measured, in our plane-wave PAW DFT code. Each is under its method's name: the screened hybrid HSE06; DD-r²SCAN, which is r²SCAN with a share of 1/ε∞ = 0.417 of unscreened exact exchange; the middle-range hybrid HISS; or plain r²SCAN, whose gap is too narrow. The cell has 144 sites, on r²SCAN's lattice, with one mean-value k-point and smooth cutoffs centred on 510 eV (HSE06 and HISS) and 540 eV (DD-r²SCAN and r²SCAN). Each charge's start came from a search of many sites, shapes and spins in r²SCAN and HSE06, on an earlier build. HSE06 relaxed those starts. To find two states that a downhill path joins, one charge's structure is then given the other charge and relaxed. Each method relaxed both states at those spins, and followed each along the line through the minima, with closed shells kept unpolarised. Lower electronic states were searched for at both minima's structures, and not at the other points. The points take a looser SCF tolerance than the default, which moved a test's energy by under 0.2 meV. Where the carrier leaves its orbital on the defect, the difference of the two curves is extended as a straight line. Levels have Kumagai and Oba's correction (Phys. Rev. B 89, 195205), and count from that method's own band edges. The ions beyond the cell are added, as a second vibration that a point charge displaces, to the relaxation energies, Huang–Rhys factors, light, barriers and cross-sections. Cross-sections follow Alkauskas, Yan and Van de Walle (Phys. Rev. B 90, 075202), on each method's anharmonic curves. All take HSE06's electron–phonon coupling with the bands within 26 meV of the edge, uncorrected for the cell's charge, and a point charge's Sommerfeld factor at HSE06's harmonic mean mass. That analysis is by our own code. There is no spin–orbit coupling, dispersion term, vibrational entropy or narrowing of the gap by vibrations.", "lab_check": {"result": "This kind missed most of the marks that were set before it was compared with measurements. Only its levels passed. The figures are HSE06's, mostly for Si, Ge and GaN, and no gate oxide or silicon nitride was checked.", "levels": "Passed in HSE06 and DD-r²SCAN, and missed in the other two. 55 of 57 were found, and missed by 0.13 eV on average (10% of the gap), and by up to 0.67. DD-r²SCAN's missed by 0.13, HISS's by 0.18 and r²SCAN's by 0.28. Differences within a host missed by 0.14 eV, which is 90% of their mean size, though those over 0.2 eV had the right sign in 93% of pairs. The only three in oxides (Ga₂O₃ and ZnO) were all about 0.4 eV too shallow (34 to 71% of their depth). HSE06's gaps of GaN and AlN are 8% too narrow, and the other hybrids' 5 to 16% too wide. Oxides' gaps may be further off.", "relaxation_energies": "Missed. 20 were too large by 0.17 eV on average (53% of the measured mean), as an offset and not a factor, and the other hybrids' were larger still. In GaN about 0.07 eV of that comes from how the measured ones are defined. Changes within a host were good to 28%, and those over 0.1 eV had the right sign in 96% of pairs. Ten phonon energies were 37% too low, largely as they leave out the ions beyond the cell.", "light": "Missed. All 16 energies were too low, by 0.45 eV on average (17%; DD-r²SCAN's missed by 12% and HISS's by 11%) and by up to 1.3 in ZnO, though changes over 0.2 eV within a host all had the right sign. Ten widths in GaN were within 11% on average, but their order was unreliable.", "cross_sections": "Missed badly. 30 of 44 got a value. The 16 that release under three times their relaxation energy were off by a median factor of 10, and by up to 10⁵. The other 14 were off by a median factor of about 6,000, and by up to 10¹⁰ or more, nearly all too low, as were all 7 at attractive centres.", "barriers": "Missed. The cross-sections' own had a value for only 11, which missed by 0.02 eV on average, or as much as their size. Of the 16 classical barriers on the curves, 8 were under 0.1 eV, and the rest were 0.12 to 2.3 eV. So a high barrier or a small cross-section here doesn't show that the real capture is slow."}, "known_error": "A random sample, of 69 levels of 25 defects, was repeated in HSE06 in a cell about twice as large, at one k-point. In gaps over 2 eV the levels moved by 0.3% of the gap on average, the relaxation energies by 1.5% of their mean and the barriers by 5% of theirs. In narrower gaps those were 1.3%, 7% and 27%, the last mostly in a few cases. Cross-sections typically moved under twofold, but at worst by over 10⁵ (in Ge). By the later, fuller set of those repeats, about one in nine distances between the minima, and one in seven Huang–Rhys factors, moved by 10% or more. Searching 26 crossings in all coordinates changed their barriers by about 20% of their mean, and lowered 5 by over 0.1 eV. In a small cell, VASP's HSE06 repeated 172 sums of the two relaxation energies to 0.3% of their mean in the wider gaps, and to 0.5% in the narrower. In one more it ended in another electronic state, and was 55% higher. A barrier that rests on an extended curve is rough. Searching 61 defects again, with three times the random moves, found a lower state at 7 of their 183 stable charges (4%).", "definitions": "Q is the mass-weighted distance along the straight line from the higher charge's minimum (x = 0) to the lower's (x = 1). A charge's relaxation energy is its energy at the other's structure above its own minimum. Its phonon energy is from the cell's curvature along Q about that minimum, and its Huang–Rhys factor counts the phonons in its relaxation. A barrier on the curves is the least classical energy at which the two states meet, with the carrier at its band's edge. Tunnelling or a crossing off the line can make a real activation energy far lower, and a repulsive centre's field adds to it. Marcus's is (released − λ)²/4λ, for the mean relaxation energy λ, where the two are within twofold. A capture is inverted if it releases more than the final charge's relaxation energy. Light's energies are vertical ones, between the level and that band's edge. They're given where they lie in the gap and both charges keep the carrier on the defect, and don't show that it glows. A width is at half height, for a Gaussian. It takes one vibration along the line for all those in the cell, and so is narrower than they would give wherever soft and stiff ones both take part. A cross-section is for direct capture by many phonons alone, into one final structure, and is the coefficient over √(3kT/m), with the density-of-states mass. It leaves out capture through excited or hydrogen-like states, other vibrations, Auger capture and light, so a real one can be far larger. The carrier is taken to be in its band, though many oxides trap holes by themselves. A host's atom between the sites, with an empty site beside it, has sometimes just swung aside by about 1 Å, with its bonds whole. A small v is a vacancy.", "notes_with_values_in_HSE06_unless_they_name_another_method": ["Some of these results are doubtful; see the notes after them."], "band_gap_eV": {"HSE06": 7.82, "DD-r²SCAN": 10.58, "HISS": 8.97, "r²SCAN": 6.61}, "level_above_valence_band_eV": {"HSE06": 0.04, "DD-r²SCAN": 1.87, "HISS": 0.73, "r²SCAN": -0.8}, "distance_between_the_minima_u½Å": {"HSE06": 4.76, "DD-r²SCAN": 6.0, "HISS": 5.57, "r²SCAN": 4.34}, "longest_move_of_an_atom_Å": {"HSE06": 0.83, "DD-r²SCAN": 1.06, "HISS": 0.99, "r²SCAN": 0.78}, "part_of_each_relaxation_energy_from_ions_beyond_the_cell_eV": 0.33, "states": [{"charge": 2, "net_spin_μB": 3, "structure_in_HSE06": "One O lies 0.90 Å from a 4-fold site of Si, with 1 O at 1.45 Å, 1 B at 1.46 Å and 1 Mg at 2.00 Å. One B lies 0.57 Å from a 4-fold site of Si, with 3 O at 1.32 to 1.46 Å. One Mg lies between the sites, with 4 O at 1.92 to 2.07 Å. A 2-fold site of O is empty, 1.33 Å from the O, 1.99 Å from the B and 1.62 Å from the Mg. A 4-fold site of Si is empty, 2.72 Å from the O, 3.41 Å from the B and 1.40 Å from the Mg. The two empty sites are 1.62 Å apart.", "relaxation_is_a_rough_one_from_an_extended_curve_in": "HSE06 and r²SCAN", "relaxation_energy_eV": {"HSE06": 1.1, "DD-r²SCAN": 1.61, "HISS": 1.5, "r²SCAN": 0.64}, "phonon_energy_meV": {"HSE06": 30, "DD-r²SCAN": 34, "HISS": 33, "r²SCAN": 27}, "Huang_Rhys_factor": {"HSE06": 29.0, "DD-r²SCAN": 40.0, "HISS": 39.0, "r²SCAN": 14.0}}, {"charge": 1, "net_spin_μB": 2, "structure_in_HSE06": "One O lies 0.87 Å from a 4-fold site of Si, with 1 B at 1.45 Å, 1 O at 1.45 Å and 1 Mg at 2.04 Å. One B lies 0.59 Å from a 4-fold site of Si, with 3 O at 1.32 to 1.45 Å. One Mg lies 0.68 Å from a 4-fold site of Si, with 4 O at 1.87 to 2.04 Å. A 2-fold site of O is empty, 1.22 Å from the O, 2.01 Å from the B and 1.20 Å from the Mg.", "relaxation_energy_eV": {"HSE06": 1.32, "DD-r²SCAN": 1.63, "HISS": 1.57, "r²SCAN": 1.02}, "phonon_energy_meV": {"HSE06": 37, "DD-r²SCAN": 48, "HISS": 46, "r²SCAN": 35}, "Huang_Rhys_factor": {"HSE06": 30.0, "DD-r²SCAN": 30.0, "HISS": 30.0, "r²SCAN": 22.0}}], "electron_capture": {"reaction": "B_Si–Mg_Si(+2) + e⁻ → B_Si–Mg_Si(+1)", "centre": "attractive", "energy_released_eV": {"HSE06": 7.78, "DD-r²SCAN": 8.71, "HISS": 8.25, "r²SCAN": 7.41}, "barrier_rests_on_an_extended_curve_in": "HSE06", "barrier_on_the_curves_eV": {"HSE06": "over 2.5", "DD-r²SCAN": "over 2.5", "HISS": "over 2.5", "r²SCAN": "over 2.5"}, "Marcus's_barrier_eV": {"HSE06": "over 2.5", "DD-r²SCAN": "over 2.5", "HISS": "over 2.5", "r²SCAN": "over 2.5"}, "emitted_light_eV": {"HSE06": 6.46, "DD-r²SCAN": 7.07, "HISS": 6.67, "r²SCAN": 6.39}, "its_width_at_0_K_eV": {"HSE06": 0.52, "DD-r²SCAN": 0.5, "HISS": 0.5, "r²SCAN": 0.51}, "absorbed_light_that_frees_the_carrier_eV": {"DD-r²SCAN": 10.31}, "doubts_on_the_cross_section": "In HSE06 the capture releases over three times its relaxation energy, where one vibration gives far too little, and other routes usually take over. The coupling along the line is very weak, as it is where symmetry forbids it, so other vibrations, or a band just past the edge, may carry the capture. An attractive centre often captures much faster through its hydrogen-like states.", "direct_multiphonon_cross_section_at_300_K_cm²": {"HSE06": "under 1e-24", "r²SCAN": "under 1e-24"}, "in_HSE06": {"coupling_eV_per_u½Å": 0.0034, "coupling_taken_at": "B_Si–Mg_Si(+2)", "Sommerfeld_factor_at_300_K": 51.0}}, "hole_capture": {"reaction": "B_Si–Mg_Si(+1) + h⁺ → B_Si–Mg_Si(+2)", "centre": "repulsive", "energy_released_eV": {"HSE06": 0.04, "DD-r²SCAN": 1.87, "HISS": 0.73, "r²SCAN": -0.8}, "barrier_on_the_curves_eV": {"DD-r²SCAN": 0.02}, "Marcus's_barrier_eV": {"HSE06": 0.28, "DD-r²SCAN": 0.01, "HISS": 0.11, "r²SCAN": 0.8}, "emitted_light_eV": {"DD-r²SCAN": 0.27}, "absorbed_light_that_frees_the_carrier_eV": {"HSE06": 1.37, "DD-r²SCAN": 3.51, "HISS": 2.3, "r²SCAN": 0.22}, "doubts_on_the_cross_section": "In r²SCAN the curves cross close to the minimum at which the coupling was taken, where a coupling that is linear in the move vanishes, so the cross-section may be off tenfold or more, mostly by being too small. A point charge overstates the repulsion of so heavy or weakly screened a carrier.", "direct_multiphonon_cross_section_at_300_K_cm²": {"HSE06": "under 1e-24", "r²SCAN": "under 1e-24"}, "in_HSE06": {"coupling_eV_per_u½Å": 0.0041, "coupling_taken_at": "B_Si–Mg_Si(+2)", "Sommerfeld_factor_at_300_K": 4.2e-10}}, "agreement_between_methods": {"the_level_lies": {"in the gap's lower half": "HSE06, DD-r²SCAN and HISS", "outside the gap": "r²SCAN"}, "the_lower_barrier_on_the_curves_is": {"the hole's": "HSE06, DD-r²SCAN, HISS and r²SCAN"}, "the_electron's_capture_is": {"inverted": "HSE06, DD-r²SCAN, HISS and r²SCAN"}, "the_hole's_capture_is": {"not inverted": "HSE06, HISS and r²SCAN", "inverted": "DD-r²SCAN"}, "range_of_λ_among_the_hybrids_as_percent_of_its_mean": 28}, "atoms_in_HSE06": {"bonds_and_near_distances_that_change_most_Å_from_+2_to_+1": ["O8–Mg1 2.075 → 2.938", "O4–Mg1 2.757 → 1.927", "O4–O6 2.66 → 2.47", "Si2–O4 1.693 → 1.631", "O6–Mg1 1.927 → 1.875", "Si3–O8 1.680 → 1.631", "O8–Si1 1.660 → 1.611"], "columns": "atom | place at x = 0, in Å from the defect's middle | move to x = 1, in Å | moments at x = 0 and 1, in μB | Bader charges likewise", "nearest_atoms": ["O1 | 0.17 -0.50 0.93 | 0.05 0.07 -0.07 | 0.00 0.00 | -0.90 -0.91", "B1 | 1.35 -1.23 0.48 | 0.02 0.00 0.00 | 0.00 0.00 | 2.44 2.44", "Mg1 | -1.27 0.30 -0.20 | 0.61 0.27 -0.49 | 0.03 0.02 | 1.78 1.77", "O2 | 2.48 -1.01 1.14 | 0.01 -0.06 0.02 | 0.00 0.00 | -1.65 -1.65", "O3 | 1.12 -2.01 -0.58 | 0.02 0.02 -0.02 | 0.00 0.00 | -1.64 -1.65", "O4 | 0.27 1.73 -1.98 | 0.04 -0.07 0.04 | 0.94 0.43 | -0.84 -1.30", "O5 | -0.25 -1.56 1.82 | -0.01 0.07 -0.11 | 0.00 0.00 | -0.79 -0.79", "O6 | -1.71 2.17 -0.25 | 0.15 0.02 -0.17 | 0.75 0.48 | -1.00 -1.24", "O7 | -1.78 -0.41 -1.90 | -0.05 0.00 0.01 | 0.76 0.79 | -1.00 -0.96", "O8 | -2.56 -0.66 1.11 | -0.06 0.02 0.02 | 0.00 0.00 | -1.69 -1.67", "Si1 | -1.75 -1.19 2.46 | 0.00 0.05 -0.07 | 0.00 0.00 | 3.33 3.33", "Si2 | 0.83 3.05 -2.89 | -0.04 -0.09 0.08 | 0.04 0.02 | 3.33 3.34", "Si3 | -4.11 -0.98 0.56 | 0.00 0.01 -0.02 | 0.00 0.00 | 3.34 3.35", "Si4 | -1.59 3.51 0.75 | 0.01 -0.11 -0.08 | 0.02 0.02 | 3.34 3.34", "O9 | 0.92 4.18 -1.77 | 0.00 0.03 -0.03 | 0.04 0.00 | -1.65 -1.67", "O10 | -2.56 2.90 1.87 | 0.02 -0.04 -0.03 | 0.12 0.04 | -1.59 -1.65"]}, "curves_in_HSE06": {"columns": "x | Q in u½Å | the cell's energy in eV above its own minimum, of B_Si–Mg_Si(+2) | of B_Si–Mg_Si(+1). Brackets mark a point that the curve leaves out, as one charge's electrons are changing their state there or before it, and a dash one that wasn't obtained.", "points": ["-0.65 | -3.09 | 2.687 | –", "-0.53 | -2.53 | 1.469 | –", "-0.39 | -1.87 | 0.635 | (2.220)", "-0.30 | -1.42 | 0.315 | (1.760)", "0.00 | 0.00 | 0.000 | 0.990", "0.14 | 0.68 | 0.036 | 0.802", "0.29 | 1.36 | 0.116 | 0.646", "0.43 | 2.04 | 0.213 | 0.491", "0.57 | 2.72 | 0.315 | 0.333", "0.71 | 3.40 | 0.428 | 0.181", "0.86 | 4.08 | 0.566 | 0.056", "1.00 | 4.76 | (0.735) | 0.000", "1.24 | 5.90 | (1.185) | 0.283", "1.33 | 6.35 | – | 0.639", "1.46 | 6.93 | – | 1.463", "1.56 | 7.43 | – | 2.677"]}, "host_crystal": {"primitive_cell_Å": ["4.9192 0.0000 0.0000", "-2.4596 4.2602 0.0000", "0.0000 0.0000 5.4160"], "supercell_matrix": [[-2, 1, 0], [-2, -3, 0], [2, 1, 2]], "nearest_image_Å": 13, "means_over_directions_in_r²SCAN": {"optical_permittivity": 2.4, "static_permittivity": 4.5, "mean_longitudinal_optical_phonon_meV": 124}, "masses_of_one_band_and_valley_in_HSE06": {"electron": {"density_of_states": 0.49, "harmonic_mean": 0.49}, "hole": {"density_of_states": 4.2, "harmonic_mean": 3.0}}}, "notes_on_the_results": {"notes_with_values_in_HSE06_unless_they_name_another_method": ["This B_Si–Mg_Si(+2) lies 0.38 eV above the lowest that was found at that charge, and so is metastable. The level between the two charges' lowest states is at 0.43 eV from the valence band's edge.", "In B_Si–Mg_Si(+2), Mg has left its site.", "The search for starts, in HSE06 or r²SCAN, met a state well under its own lowest B_Si–Mg_Si(+2), at this charge or another, in which the host had rearranged further or another defect had formed. That state wasn't taken as a start.", "B_Si–Mg_Si(+1) is never the lowest charge (a negative U), by at least 0.32 eV: +2 and 0 are equal at 0.11 eV from the valence band's edge.", "The search for starts, in HSE06 or r²SCAN, met a state well under its own lowest B_Si–Mg_Si(+1), at this charge or another, in which the host had rearranged further or another defect had formed. That state wasn't taken as a start.", "In HSE06, DD-r²SCAN and HISS a second electron changes its orbital between the two states, so a real capture probably passes through an excited state.", "In HSE06, DD-r²SCAN, HISS and r²SCAN an atom moves by over 0.6 Å, so one straight vibration describes the change only roughly.", "In DD-r²SCAN and HISS an atom ended over 0.25 Å from its start, so the values are for another structure than HSE06's.", "In r²SCAN the level lies outside the gap, so one of the two charges would give up its carrier to a band.", "A level that involves a strongly relaxed state can depend on the cell. "]}, "run_times": ["HSE06 relaxation and search for lower electronic states in our DFT code, 4 runs (144 atoms): 30 to 59 s each on one H100.", "HSE06 in our DFT code: both charges' relaxations, the points of both curves, and the searches for lower electronic states (144 atoms): 259 s on one H100.", "HSE06 relaxation of the perfect supercell, and band edges in the primitive cell, in our DFT code (144 atoms): 15 s on one H200.", "HSE06 electron–phonon couplings with the band edges in our DFT code (144 atoms): 158 s on one H100.", "DD-r²SCAN in our DFT code: both charges' relaxations, the points of both curves, and the searches for lower electronic states (144 atoms): 499 s on one H100.", "DD-r²SCAN relaxation of the perfect supercell, and band edges in the primitive cell, in our DFT code (144 atoms): 14 s on one H200.", "HISS in our DFT code: both charges' relaxations, the points of both curves, and the searches for lower electronic states (144 atoms): 359 s on one H100.", "HISS relaxation of the perfect supercell, and band edges in the primitive cell, in our DFT code (144 atoms): 24 s on one H200.", "r²SCAN in our DFT code: both charges' relaxations, the points of both curves, and the searches for lower electronic states (144 atoms): 1,074 s on 32 vCPUs (AMD EPYC 9755).", "r²SCAN relaxation of the perfect supercell, and band edges in the primitive cell, in our DFT code (144 atoms): 10 s on 32 vCPUs (AMD EPYC)."]}